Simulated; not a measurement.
{"formula": "Rh2Si", "space_group": "Fm-3m", "property": "optical response and colour of a metal", "method": {"name": "r²SCAN", "program": "dft", "known_error": "In our tests on 21 metals, its reflectance near 633 nm missed the measured one by 4 percentage points in the median, but by 19 to 28 in copper, TiN and AuAl₂, and in an earlier test by 38 in VN."}, "notes": ["The spectrum is that of independent particles, without local fields or spin–orbit coupling. The free electrons' damping isn't calculated, but taken as 0.1 eV. The transitions between bands are smeared by 0.1 eV, and their lifetimes, which would smooth peaks and dips, are left out.", "A reflectance is a flat surface's at normal incidence, and the colour is that of its mirror reflection in daylight. They and ε are means over polarisations. The film is free-standing and has that mean ε, and the sunlight is AM1.5G. The sphere is far smaller than the wavelength, and a value for a range is a mean over photon energy. The dip is the lowest clear local minimum from 390 to 750 nm, and its place is only rough.", "The lowest plasmon is taken as the first energy at which ε₁ rises through zero with an ε₂ under 2, or under 5 if that zero is sharp. The strongest peak of energy loss can lie far higher. Over 8 eV ε₁ often grazes zero, so the plasmon can be many eV wide, and another zero could have counted. Its energy hasn't been tested against measurement."], "structure": {"cell": {"a": 5.572}, "sites": [["Rh", "8c", 0.25, 0.25, 0.25], ["Si", "4a", 0, 0, 0]], "relaxed_in": "r²SCAN", "starting_structure": "a calculated one from the Alexandria database"}, "values": {"unscreened_plasma_energy_of_free_electrons_eV": 7.85, "lowest_plasmon_eV": 19.79, "interband_onset_eV": null, "reflectance_percent": {"450 nm": 59, "550 nm": 55, "633 nm": 64, "650 nm": 65}, "permittivity_at_633_nm": {"ε1": -8.8, "ε2": 11}, "dip_in_reflectance": {"wavelength_nm": 520, "reflectance_percent": 52}, "interband_ε2": {"0.5 eV": 33, "0.75 eV": 20, "1 eV": 16, "1.25 eV": 14, "1.5 eV": 11, "2 eV": 10, "3 eV": 5.4, "5 eV": 9.0}, "plasmonic_quality_−ε1/ε2_at_633_nm": 0.77, "colour_CIELAB": {"L*": 80, "a*": 7, "b*": 0, "C*": 7}, "sunlight_absorbed_by_an_opaque_piece_percent": 29, "daylight_through_a_10_nm_film_percent": 36, "absorption_of_a_small_sphere_in_water_um2_per_um3": {"400 to 700 nm": 27, "700 to 1350 nm": 4.0}, "mean_interband_ε2_from_800_to_2500_nm": 18}, "ground_state": {"method": "r²SCAN", "program": "dft", "energy_above_hull_meV_per_atom": 0, "magnetic_order": "none"}, "notes_on_the_results": {"notes": ["The mean ε₁ first rises through zero at 3.26 eV, but with an ε₂ of 4.8 that is too damped to count as a plasmon. With such a loss a zero counts only if its width is under a fifth of its energy, and this one's width is 0.80 eV. The lowest zero that is sharp, or has little loss, is the plasmon at 19.79 eV.", "Up to 8 eV, the mean ε₂ of the transitions between bands has local peaks of 34 at 0.5 eV and 12 at 4.3 eV. It is already over 1 at 0.3 eV, the lowest energy that is looked at, so no onset is given. A clear window, in which it stays under 1 just above the plasmon, is looked for only where the plasmon lies under 5 eV.", "Between 0.5 and 5 eV, a small sphere of it in water absorbs with its most prominent peak at 3.07 eV, where its cross-section for each volume is 59 μm² per μm³ and ε is −2.3 + 5.2i. The sphere's plasmon needs ε₁ near −3.5 and a small ε₂."]}, "run_times": {"this_property": ["r²SCAN single point with independent-particle optics (3 atoms, 11×11×11 k-mesh, 45 bands, k·p interpolation between the k-points): 15 s on 4 vCPUs (Intel Xeon)."]}}